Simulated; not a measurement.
{"formula": "Cu2CdGeSe4", "space_group": "Pmn2_1", "property": "band gap under pressure", "method": {"name": "r²SCAN, from cells of slightly less and more volume with the shape and atoms relaxed, at 0 K", "program": "dft", "known_error": "In our tests of r²SCAN on nine mostly stiff crystals without moments, the gap's dE/d ln V was on average 1.0 eV from the measured one and its dE/dP 7 meV per GPa, though a soft crystal's error per GPa can be many times that."}, "notes": ["The remaining notes are on the crystal's structure and ground state.", "r²SCAN puts Cu's and Ag's filled d levels too high, so such a compound's gap is typically 0.6 to 1.1 eV too narrow, and can close."], "structure": {"cell": {"a": 8.102, "b": 6.891, "c": 6.62}, "sites": [["Cu", "4b", 0.2486, 0.1723, 0], ["Cd", "2a", 0, 0.3446, 0.4961], ["Ge", "2a", 0, 0.6745, 0.995], ["Se", "2a", 0, 0.3389, 0.8984], ["Se", "2a", 0, 0.7048, 0.3575], ["Se", "4b", 0.2336, 0.8463, 0.8627]], "relaxed_in": "r²SCAN", "starting_structure": "a calculated one from the Open Quantum Materials Database"}, "values": {"gap_slope_with_pressure_meV_per_GPa": 52.5, "gap_slope_with_log_volume_eV": -3.32, "least_direct_gap_slope_with_log_volume_eV": -3.32, "hydrostatic_bulk_modulus_GPa": 63.1}, "ground_state": {"method": "r²SCAN", "program": "dft", "energy_above_hull_meV_per_atom": 6, "band_gap_eV": 0.21, "magnetic_order": "none"}, "notes_on_the_results": {"notes": ["With 1% less and more volume (steps of 0.01 in ln V), and the shape and atoms relaxed, the pressure changes by +0.65 and −0.62 GPa, which is a bulk modulus of 63.1 GPa. Each 1% of volume changes a by 0.32%, b by 0.38% and c by 0.30%.", "The r²SCAN gap changes by +34 meV when squeezed and by −33 meV when stretched, so dE/d ln V is −3.32 eV and dE/dP is 52.5 meV per GPa.", "The gap stays direct, so the least direct gap has nearly the same slope."]}, "run_times": {"this_property": ["r²SCAN relaxation in a fixed cell, 6 runs (16 atoms, 120 k-points): from 19 s (1 step) to 53 s (5 steps) on 16 vCPUs, summing to 3.9 min.", "r²SCAN single point with band energies, 3 runs (16 atoms, 72 k-points, bands at 93 k-points): 25 to 31 s each on 16 vCPUs (AMD EPYC), summing to 83 s.", "Together these used 85 vCPU-minutes."]}}